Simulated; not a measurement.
{"formula": "V2CoSi", "space_group": "Ama2", "property": "orbital make-up of the electronic states", "method": {"name": "r²SCAN, with Löwdin's projections of the states", "program": "our DFT code", "known_error": "In our tests on 61 crystals, our DFT code and VASP agreed within 0.05 eV on a centre and 1 point on a share nine times in ten, but another choice of orbitals often changes a share by 10 to 60% of itself, and typically moves a centre by 0.1 eV, or by 0.3 for an early metal's d and 0.7 for a metal's p."}, "notes": ["Our DFT code projects the states on free atoms' orbitals, made orthogonal by Löwdin's method, and our own script averages over energy, so counts and shares are approximate.", "A shell's centre is the mean energy of the middle 80% of its filled states, over all its element's atoms, and its marks are the means around their 10% and 90% points. Its count includes its share of the bonds, so a formally empty shell has one too.", "Energies are from the Fermi level, and states are counted down to −12 eV, or −17 for V 3d and Si 3p. A shell may have gaps between its marks, so its centre is a mean and needn't be a level. Weight in a distant band can pull a mark far out, and the centre too.", "Densities of states are of both spins, and are converged to about 5%, except beside narrow peaks and in dips. Those at the Fermi level are averaged over about 0.1 eV, so beside a steep edge they take in its tail.", "The rest of the states lies in shells that aren't named, such as most elements' outer s, or in no orbital, as between the atoms. Most metals' empty p shells aren't projected on, so their neighbours' counts and shares take in part of that weight.", "The remaining notes are on the crystal's structure and ground state.", "r²SCAN puts the magnetic metals Cr, Fe and Co too low in energy beside many of their compounds, so one that has been made can seem unstable, most of all where that element is among its competing phases.", "r²SCAN can give a metal moments that are too large, or that the real one lacks, and can choose the wrong order."], "values": {"filled_shells": {"V 3d": {"electrons_per_atom": 4.1, "centre_eV": -2.17, "lower_mark_eV": -4.8, "upper_mark_eV": -0.5}, "Co 3d": {"electrons_per_atom": 7.9, "centre_eV": -2.6, "lower_mark_eV": -4.3, "upper_mark_eV": -0.9}, "Si 3p": {"electrons_per_atom": 3.2, "centre_eV": -4.29, "lower_mark_eV": -6.2, "upper_mark_eV": -1.7}}, "states_at_the_fermi_level_per_eV_per_atom": 0.72, "mean_states_per_eV_per_atom_in_ranges_from_the_fermi_level": {"−1.5 to 0 eV": 0.9, "−0.3 to 0 eV": 0.71, "0 to 0.3 eV": 0.73, "0 to 1.5 eV": 0.96}, "shares_at_the_fermi_level_percent": {"V 3d": 61, "Co 3d": 27, "Si 3p": 5, "the rest": 8}, "states_at_the_fermi_level_per_eV_per_atom_of_its_element": {"V 3d": 0.87, "Co 3d": 0.77, "Si 3p": 0.14}}, "structure": {"cell": {"a": 4.478, "b": 6.508, "c": 6.551}, "sites": [["V", "4a", 0, 0, 0], ["V", "4b", 0.25, 0.1139, 0.3712], ["Co", "4b", 0.25, 0.3689, 0.1208], ["Si", "4b", 0.25, 0.2403, 0.7421]], "relaxed_in": "r²SCAN", "starting_structure": "a guess, made by putting other elements into another crystal's structure, and relaxing or resizing it with learned potentials"}, "ground_state": {"method": "r²SCAN", "program": "our DFT code", "energy_above_hull_meV_per_atom": 85, "magnetic_order": "ferromagnetic"}, "notes_on_the_results": {"notes": ["Within 1.5 eV of the Fermi level the density of states, per eV and atom and averaged over about 0.1 eV, is highest (1.43) at −1.35 eV. Within 1.5 eV of the Fermi level it is lowest (0.63) at −0.55 eV."]}, "run_times": {"this_property": ["Our DFT code, r²SCAN single point with density of states (8 atoms, 8×8×8 k-mesh, 2,940-point k-mesh for the density of states, spin-polarised): 79 s on 16 vCPUs (Intel Xeon)."]}}